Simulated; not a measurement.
{"formula": "KAuI4", "space_group": "P2_1/c", "property": "relaxed structure and formation energy", "method": {"name": "r²SCAN+rVV10", "program": "dft"}, "notes": ["A learned potential took the relaxation's first steps, and DFT finished it. No distortion of lower symmetry was looked for, except any that an order of spins or orbitals brings, so the crystal may be unstable against one.", "The values with spin–orbit coupling rest on a further run, with no atom moved. All the others leave it out.", "The hull is built from a list of measured and predicted phases of these elements, in the same method. Most of those were relaxed by a learned potential and then loosely by DFT, which in a few left the potential's cell as it was.", "In our tests the cohesive energies of 22 transition metals missed by 0.4 eV per atom on average, and a compound carries its elements' errors in proportion.", "A label such as Au1 counts that element's sites, in the structure's order.", "The formation energy is relative to bcc K, fcc Au and solid I₂."], "caution": "Some of these results are doubtful; see the notes after them.", "structure": {"cell": {"a": 9.675, "b": 6.956, "c": 14.173, "beta": 104.1}, "sites": [["K", "4e", 0.1942, 0.0663, 0.6836], ["Au", "2a", 0, 0, 0], ["Au", "2b", 0.5, 0, 0], ["I", "4e", 0.0871, 0.5723, 0.6892], ["I", "4e", 0.1572, 0.7052, 0.9646], ["I", "4e", 0.3548, 0.2032, 0.4091], ["I", "4e", 0.505, 0.6547, 0.3299]], "relaxed_in": "r²SCAN+rVV10", "before_relaxation": {"source": "a measured one from the Crystallography Open Database", "space_group": "P2_1/c", "cell": {"a": 9.686, "b": 7.045, "c": 13.932, "beta": 100.95}, "sites": [["K", "4e", 0.2024, 0.0623, 0.682], ["Au", "2a", 0, 0, 0], ["Au", "2b", 0.5, 0, 0], ["I", "4e", 0.0912, 0.5628, 0.6867], ["I", "4e", 0.1471, 0.7088, 0.9591], ["I", "4e", 0.3424, 0.2215, 0.4182], ["I", "4e", 0.4966, 0.6547, 0.3288]]}}, "values": {"formation_energy_eV_per_atom": -0.616, "energy_above_hull_meV_per_atom": 0, "cohesive_energy_eV_per_atom": 2.37, "band_gap_eV": 0.43, "gap_is_direct": false, "least_direct_gap_eV": 0.48, "density_g_per_cm3": 5.34, "volume_Å3_per_atom": 38.55, "magnetic_order": "none", "formation_energy_with_spin_orbit_eV_per_atom": -0.607, "band_gap_with_spin_orbit_eV": 0.41, "least_direct_gap_with_spin_orbit_eV": 0.44, "dimensions_of_bonding": 3, "is_polar": false, "nearest_neighbours_Å": {"Au–I": 2.65, "K–I": 3.54}, "neighbours": {"K": "8 I at 3.54 to 3.68 Å", "Au1 and Au2": "4 I at 2.65 to 2.67 Å [AuI₄ square]", "I1": "1 Au at 2.66 Å and 3 K (1 at 3.60, 1 at 3.61 and 1 at 3.68 Å)", "I2 and I4": "1 Au at 2.65 to 2.67 Å and 2 K at 3.54 to 3.66 Å", "I3": "1 Au at 2.65 Å and 1 K at 3.57 Å"}, "lowest_mixture_of_other_formulas": [{"formula": "KAuI3", "space_group": "P2_1/c", "share_of_atoms": 0.556, "formation_energy_eV_per_atom": -0.728, "structure_is_from": "the Materials Project"}, {"formula": "AuI3", "space_group": "P2_1/c", "share_of_atoms": 0.222, "formation_energy_eV_per_atom": -0.049, "structure_is_by_analogy": true}, {"formula": "KI3", "space_group": "Pnma", "share_of_atoms": 0.222, "formation_energy_eV_per_atom": -0.867, "structure_is_by_analogy": true}], "energy_above_that_mixture_meV_per_atom": -8}, "measured": ["Measured at an unlisted temperature: a = 9.686 Å, b = 7.045 Å, c = 13.932 Å and β = 100.95° (Lang et al., Zeitschrift für anorganische und allgemeine Chemie, 1997; COD 1510186). The relaxed volume is 0.9% smaller. In the measured cell, the relaxed fractional coordinates put every atom within 0.23 Å of its measured place.", "Measured: volume 38.89 Å³/atom (diffraction)."], "notes_on_the_results": {"notes": ["With a gap as narrow as this crystal's, r²SCAN+rVV10 can put the wrong valley lowest, as it does in Ge.", "Another structure of this formula, in space group C2/m, lies 20 meV per atom above the crystal.", "No moments survive from a start with parallel spins.", "The band gap is indirect, from the zone-boundary point k = (0.5, 0, 0) to Γ. The least direct gap lies at Γ. Here k is in the reciprocal axes of the conventional cell.", "Spin–orbit coupling changes the gap by at most a third, and on average narrows the direct gaps by under a third of the least one, so the bands are taken not to be inverted by it. Its band edges weren't searched for again with spin–orbit coupling, so its gap with that may be too wide.", "In r²SCAN+rVV10, a gap as narrow as this crystal's is often half the real one, or less."], "on_the_method": {"known_error": "On compounds with a large volume per atom in our tests, it missed measured formation enthalpies by 0.06 eV per atom and volumes by 1.7% on average. Its competing phases and elements may have used any of our builds. Put on one zero, their energies agreed within 0.13 meV per atom in nine of ten, but about one magnetic run in fifty ended in another state."}}, "run_times": {"relaxation_and_ground_state": ["The learned potential PET-MAD, first guess at the structure, which DFT may not use (24 atoms): 19 s on 4 vCPUs (AMD EPYC).", "r²SCAN+rVV10 single point, 3 runs (24 atoms): from 16 s (18 k-points) to 30 s (64 k-points) on 16 vCPUs (AMD EPYC), summing to 65 s.", "r²SCAN+rVV10 relaxation, 2 runs (24 atoms): 23 s (50 k-points, 2 steps) and 41 s (18 k-points, 8 steps) on 16 vCPUs (AMD EPYC).", "r²SCAN+rVV10 single point with band energies, 3 runs (24 atoms, 32 k-points): from 23 s (bands at 10 k-points) to 54 s (bands at 76 k-points) on 16 vCPUs (AMD EPYC), summing to 2.1 min.", "r²SCAN+rVV10+SOC single point with band energies (24 atoms, 18 k-points, bands at 13 k-points): 67 s on 16 vCPUs (AMD EPYC).", "Together these used 88 vCPU-minutes."]}}